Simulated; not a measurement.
{"formula": "Ba3GeS5", "space_group": "Pnma", "property": "relaxed structure and ground state", "method": {"name": "rVV10", "program": "VASP 6.6.1", "in_general": "The crystal is relaxed with density functional theory in VASP, a plane-wave PAW code, using rVV10, a nonlocal van der Waals functional, with spin. DFT starts from a learned potential's guess (PET-MAD or PET-OMat) where that lies near the starting structure, and from the starting structure too where the guess goes far. A few collinear magnetic orders are tried wherever a moment survives, and the relaxation keeps the starting symmetry unless such an order lowers it. All this is at 0 K, for perfectly ordered crystals, without zero-point energy, spin–orbit coupling or a Hubbard U. VASP gives the energies, forces and stresses, and our own optimiser moves the atoms and the cell, with the stress corrected for the finite cutoff."}, "structure": {"cell": {"a": 12.087, "b": 9.636, "c": 8.698}, "sites": [["Ba", "4c", 0.0197, 0.25, 0.1133], ["Ba", "8d", 0.183, 0.0175, 0.5788], ["Ge", "4c", 0.4015, 0.25, 0.8063], ["S", "4c", 0.2175, 0.25, 0.8502], ["S", "4c", 0.2654, 0.25, 0.3184], ["S", "4c", 0.5016, 0.25, 0.0209], ["S", "8d", 0.0545, 0.5588, 0.1779]], "relaxed_in": "rVV10", "starting_structure": "a measured one from the Crystallography Open Database", "before_relaxation": {"space_group": "Pnma", "cell": {"a": 12.053, "b": 9.55, "c": 8.598}, "sites": [["Ba", "4c", 0.0215, 0.25, 0.1114], ["Ba", "8d", 0.1808, 0.0182, 0.5771], ["Ge", "4c", 0.4008, 0.25, 0.805], ["S", "4c", 0.2196, 0.25, 0.851], ["S", "4c", 0.2664, 0.25, 0.3186], ["S", "4c", 0.4972, 0.25, 0.0214], ["S", "8d", 0.0571, 0.5592, 0.1806]]}}, "values": {"volume_Å3_per_atom": 28.14, "density_g_per_cm3": 4.23, "formation_energy_eV_per_atom": -1.71, "band_gap_eV": 1.87, "least_direct_gap_eV": 1.96, "magnetic_order": "none"}, "measured": ["Measured at an unlisted temperature: a = 12.053 Å, b = 9.550 Å and c = 8.598 Å (Pan et al., Journal of Solid State Chemistry, 2014; COD 1562237). The relaxed volume is 2.4% larger. In the measured cell, the relaxed fractional coordinates put every atom within 0.06 Å of its measured place."], "notes_on_the_results": {"notes": ["Relaxed Ba₃GeS₅: space group Pnma, 36 atoms in the primitive cell, 28.14 Å³ per atom, 4.23 g/cm³", "Neighbours: Ba1 has 8 S at 3.06 to 3.46 Å [distorted BaS₈ triangular dodecahedron]. Ba2 has 9 S at 3.25 to 3.89 Å and 1 Ge at 3.65 Å. Ge has 4 S (3 at 2.22 and 1 at 2.26 Å) [GeS₄ tetrahedron, angles 107 to 113°]. S1 and S3 have 1 Ge at 2.22 to 2.26 Å and 5 Ba at 3.19 to 3.47 Å. S2 has 6 Ba at 3.13 to 3.46 Å. S4 has 1 Ge at 2.22 Å and 5 Ba at 3.06 to 3.89 Å.", "Formation energy: −1.710 eV per atom, from bcc Ba (space group Im-3m), Ge (space group Fd-3m) and orthorhombic S₈ (space group Fddd).", "Magnetism: no moments survive from a start with parallel spins.", "Band gap (rVV10): 1.87 eV, indirect, from Γ to a point near k = (0, 0, 0.42). The least direct gap is 1.96 eV, at a point near k = (0, 0, 0.31). Here k is in the reciprocal axes of the conventional cell."]}, "run_times": {"this_calculation": ["The learned potential PET-MAD, first guess at the structure, which DFT may not use (36 atoms): 13 s on 4 vCPUs (AMD EPYC).", "VASP, rVV10 single point, 2 runs (36 atoms): 3.7 min (4 k-points, spin-polarised, light settings) and 5.0 min (24 k-points) on 32 vCPUs (AMD EPYC).", "The learned potential PET-OMat, finite-difference Hessian to precondition DFT's relaxation (36 atoms): 11 s on 4 vCPUs (AMD EPYC).", "VASP, rVV10 relaxation (36 atoms, 4 k-points, 5 steps): 11 min on 32 vCPUs (AMD EPYC).", "VASP, rVV10 single point with band energies (36 atoms, 12 k-points, bands at 69 k-points): 19 min on 32 vCPUs (AMD EPYC).", "Together these used 20 vCPU-hours."]}}